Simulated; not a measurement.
{"formula": "Sr2Sb2O2Se3", "space_group": "C2/m", "property": "point defect", "of": {"defect": "Li on Sr's site"}, "method": {"name": "r²SCAN supercell at one k-point, searched from several starting structures in PBEsol, corrected for its size, and set against HSE06's band edges", "program": "VASP 6.6.1, with our DFT code for the band edges and the permittivity, and pydefect 0.10.1 for the correction", "known_error": "Twenty-four acceptors' levels were 0.26 eV from measured ones on average, and mostly too deep; formation energies were 0.5 eV off for Schottky and Frenkel pairs, nearly all in halides, and a like calculation of neutral oxygen vacancies was 0.8 eV off."}, "notes": ["Only the nearest neighbours are listed, so longer bonds may be left out.", "The remaining notes are on the crystal's structure and ground state.", "A measured crystal that otherwise matches it is reported with a distortion to a lower symmetry, which the calculated one lacks."], "caution": "Some of these results are doubtful; see the notes after them.", "structure": {"cell": {"a": 13.394, "b": 4.036, "c": 9.561, "beta": 123.43}, "sites": [["Sr", "4i", 0.1021, 0, 0.3938], ["Sb", "4i", 0.3082, 0, 0.8553], ["O", "4i", 0.3137, 0, 0.6547], ["Se", "2a", 0, 0, 0], ["Se", "4i", 0.3686, 0, 0.2966]], "relaxed_in": "r²SCAN", "starting_structure": "a calculated one from the Alexandria database"}, "values": {"host_band_gap_eV": 1.16, "stable_charges": [0, -1], "transition_levels": [{"charges": "0/-1", "above_valence_band_eV": 0.0, "below_conduction_band_eV": 1.16, "kind": "shallow acceptor"}], "formation_energy_with_fermi_level_at_valence_band_top_eV": {"0": 0.41, "-1": 0.41}, "formation_energy_with_fermi_level_in_mid_gap_eV": -0.17, "growth_for_these_energies": {"favours_the_defect": "most", "chemical_potentials_from_elements_at_0_K_eV": {"Li": -2.27, "Sr": -4.59}, "in_equilibrium_with": ["solid Sr₃Sb₄Se₉ (structure by analogy)", "solid Sb₂Se₃ from the Materials Project", "solid Li₃SbO₄ from the Materials Project", "solid Sr₂Sb₂O₇ from the Materials Project"]}}, "ground_state": {"method": "r²SCAN", "program": "our DFT code", "energy_above_hull_meV_per_atom": 0, "magnetic_order": "none"}, "notes_on_the_results": {"notes": ["By its imaginary polar vibration the perfect crystal would distort at 0 K, and these numbers are for the undistorted form.", "Charges from +1 to −1 were calculated, in a supercell of 54 atoms whose images lie 10.1 Å apart. There, at one mean-value k-point, away from Γ, VASP relaxed nine defect structures with PBEsol, and then, with r²SCAN, the best at each charge that the defect held. A relaxation stops, often at its first step in the second functional, once it is predicted to gain under 4 meV more in the first or 8 meV in the second, and that gain is counted. One that runs out of steps may have up to 50 meV left. The size correction (after Kumagai and Oba) uses a static permittivity taken as 9 to over 200 by axis. In our DFT code's perturbation theory with r²SCAN a polar vibration is imaginary, at 20i cm⁻¹, so the crystal has no static permittivity of its own, and that vibration is taken as real and very soft.", "Aligned by the mean electrostatic potential, HSE06's valence-band top lies 0.16 eV below r²SCAN's, and its conduction-band bottom 0.07 eV above r²SCAN's, whose gap is 0.93 eV with the supercell's settings. These values leave out spin–orbit coupling, which narrows the ground state's gap by 0.06 eV. Unless it is said below, a deep level stays put while those edges move, so its depth changes by that edge's shift.", "The level (0/−1) is shallow: no deeper state of its hole was found by a search that began in PBEsol, and a hydrogen-like model with a calculated band mass of 0.37 free-electron masses binds it by under 0.01 eV.", "At a charge of −1, it has 3 O at 2.00 to 2.04 Å and 1 Se at 3.26 Å, where Sr had 3 O at 2.48 to 2.54 Å and 5 Se at 3.22 to 3.42 Å (of which 4 Se are now 3.88 to 4.24 Å away), and lies 0.9 Å off the site.", "With the Fermi level at the valence-band top, the formation energy is 4.36 eV at a charge of +1. By these runs that charge is never stable, and in a larger cell the defect may not keep it.", "O₂ is taken as no richer than at 1000 K and 1 bar, and all else is at 0 K. With the Fermi level less than 0.75 eV below the conduction-band bottom its energy is below zero, so it would form until it had pushed the Fermi level back.", "The remaining notes are on the crystal's structure and ground state.", "Without spin–orbit coupling, a narrow gap in r²SCAN of a compound of Sb, Te, Hg or Tl can be too wide as well as too narrow."]}, "run_times": {"this_property": ["Our DFT code, r²SCAN single point (9 atoms, 48 k-points): 8 s on 4 vCPUs (Intel Xeon).", "Our DFT code, HSE06 single point with band energies (9 atoms, 81 k-points, bands at 6 k-points): 87 s on 16 vCPUs (AMD EPYC).", "Our DFT code, r²SCAN single point with band energies (9 atoms, 108 k-points, bands at 4 k-points): 9 s on 4 vCPUs (AMD EPYC).", "Our DFT code, r²SCAN DFPT Γ-point phonons, permittivity and Born charges with their ground state (9 atoms, 108 k-points, 375-point k-mesh for the density and further k-points of its own for the field's response): 7.3 min on 16 vCPUs (Intel Xeon).", "Our DFT code, r²SCAN DFPT Γ-point phonons with their ground state (9 atoms, 432 k-points): 4.2 min on 16 vCPUs (Intel Xeon).", "pydefect, finite-size charge corrections, 8 runs: 2 to 5 s each on 4 vCPUs (AMD EPYC), summing to 29 s.", "Its runs, timed or not, include those on the perfect crystal, and any on an element, but not those behind its hull of competing phases."]}}